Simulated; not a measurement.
{"formula": "Co9S8", "space_group": "Fm-3m", "property": "a calculation that gave no result", "of": {"calculation": "magnetocrystalline anisotropy", "settings": {"functional": "r2SCAN", "self-consistent": false}}, "method": {"name": "magnetocrystalline anisotropy, for the crystal as relaxed in r²SCAN", "program": "dft"}, "notes": ["The remaining notes are on the crystal's structure and ground state.", "r²SCAN puts the magnetic metals Cr, Fe and Co too low in energy beside many of their compounds, so this crystal's energy above the hull may be too high."], "caution": "The crystal's structure or ground state is in some doubt; see the notes after the results.", "structure": {"cell": {"a": 9.724}, "sites": [["Co", "4a", 0, 0, 0], ["Co", "32f", 0.3738, 0.3738, 0.3738], ["S", "8c", 0.25, 0.25, 0.25], ["S", "24e", 0.2387, 0, 0]], "relaxed_in": "r²SCAN", "starting_structure": "a measured one from the Crystallography Open Database"}, "ground_state": {"method": "r²SCAN", "program": "dft", "energy_above_hull_meV_per_atom": 50, "magnetic_order": "antiferromagnetic", "kind_of_order_is_decided_in_this_method": false}, "notes_on_the_results": {"notes": ["The anisotropy is not settled, since the spins' response to spin–orbit coupling comes out unstable. An unstable response may be the method's fault, or the calculated collinear order may be no minimum.", "The remaining notes are on the crystal's structure and ground state.", "Its volume ends 6% smaller than in the measured structure from which it began, which is beyond the usual error.", "An atom of Co has a shortest bond of 2.32 Å, against 2.48 in the starting structure. So it may have ended in a lower spin state than the real crystal's, and then the structure, moments and gap aren't the real one's.", "Learned potentials relaxed some other structures of this formula and put them higher, and DFT didn't calculate them, so one may still be lower.", "The magnetic order is undecided, since the lowest states are too close to rank with confidence. DFT often gives a metal weak moments that the real one lacks, so this one's may not be real."]}, "run_times": {"this_calculation": ["r²SCAN single point with force-theorem magnetic anisotropy, stopped by an error, 3 runs (17 atoms, 6×6×6 k-mesh, spin-polarised): 99 s to 3.0 min each on 16 vCPUs (AMD EPYC), summing to 6.5 min."]}}